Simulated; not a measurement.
{"material": "amorphous Ca₀.₇Sc₀.₃O₁.₁₅ on 4H-SiC", "family": "amorphous insulators on GaN and silicon carbide", "design": {"channel": "4H-SiC", "host": "Ca", "guest": "Sc", "share": 0.3, "nitrogen": 0}, "what": "one periodic stack of amorphous Ca₀.₇Sc₀.₃O₁.₁₅ and 4H-SiC(0001), with two interfaces", "formula": "Ca33Sc14C120H24O66Si120", "method": "Quenched from the melt with the learned potential PET-MAD, and partly relaxed in r²SCAN with the channel's inner planes held. The barriers use this stack's line-up, HSE06 edges for the channel, and dielectric-dependent PBE0 edges for the vibrating glass. The channel is two mirrored halves, whose backs are capped with hydrogen and face each other across a gap.", "check_against_measurements": {"summary": "Barriers for holes were compared with 18 photoemission values from three groups, mostly of simple oxides on GaN. A change of insulator within one group's values was 0.63 eV off, against 1.03 eV for predicting no change, but among the metal oxides alone it was hardly better than predicting no change. Barriers for electrons failed the same check (1.6 eV off, no better than no change), and oxynitrides, the interface's own dipole and the other properties are unchecked.", "properties": {"barrier for holes": {"bar": "missed, with an error in a change of 0.63 eV, where 0.5 was allowed and predicting no change gives 1.03", "least_change_taken_as_resolved": "0.65 eV"}}, "failed": {"barrier for electrons": "an error in a change of 1.63 eV, against a bar of 0.50 and 1.60 for predicting no change"}}, "known_limit": "Against 12 measured cases on GaN and SiC, ten of this method's conduction edges were within about 0.8 eV, as often high as low. MgO's was about 3 eV too low, and that of an oxide of Al and Ti 1.5 eV too high. So a change in the barrier for electrons between insulators was no better than predicting none.", "caveats": ["By our own rule, a cell is partly crystallised if its cations' strongest Bragg peak is over half a perfect crystal's. Glassy ones have 0.15 to 0.4 of it, and some lie between.", "The hybrid's gaps of these glasses can miss those of real films by about 2 eV either way. Silica's is 9.9 eV against a measured 8.9 (Afanas'ev and Stesmans, 2000), and MgO's barriers on GaN are 2.3 eV for holes and 0.1 for electrons, against a measured 1.2 and 2.8 (Supardan and colleagues, 2019)."], "quench_ps": 13.8, "partly_crystallised": false, "strongest_bragg_peak_of_the_cations": 0.362, "barriers_ev": {"electrons": -0.951, "holes": 3.073}, "r2scan_gap_at_one_k_point_ev": 0.926, "largest_force_left_ev_angstrom": 0.038, "structure_from_learned_potential": {"lattice_angstrom": [[9.228, 5.328, 0.0], [-9.228, 5.328, 0.0], [0.0, 0.0, 52.027]], "sites_fractional": [["Si", 0.0002, 0.5077, 0.5272], ["Si", 0.1737, 0.8397, 0.5275], ["Si", 0.9978, 0.0005, 0.527], ["Si", 0.1682, 0.3432, 0.527], ["Si", 0.3326, 0.6703, 0.5264], ["Si", 0.3289, 0.1716, 0.5268], ["Si", 0.5019, 0.504, 0.5278], ["Si", 0.6652, 0.8393, 0.5267], ["Si", 0.4973, 0.0033, 0.5267], ["Si", 0.6629, 0.3317, 0.5282], ["Si", 0.8322, 0.6714, 0.5267], ["Si", 0.84, 0.1759, 0.5269], ["C", 0.1677, 0.6713, 0.5145], ["C", 0.3339, 0.0065, 0.5144], ["C", 0.1622, 0.171, 0.515], ["C", 0.3365, 0.5052, 0.5148], ["C", 0.4985, 0.837, 0.5146], ["C", 0.4993, 0.3367, 0.5151], ["C", 0.6661, 0.6716, 0.5149], ["C", 0.8336, 0.0042, 0.5147], ["C", 0.6677, 0.1686, 0.5152], ["C", 0.83, 0.5019, 0.5154], ["C", 0.0028, 0.836, 0.5152], ["C", 0.0026, 0.342, 0.5144], ["Si", 0.1667, 0.6674, 0.4784], ["Si", 0.3333, 0.001, 0.4784], ["Si", 0.1655, 0.1674, 0.4786], ["Si", 0.334, 0.5007, 0.4785], ["Si", 0.4997, 0.8339, 0.4784], ["Si", 0.5001, 0.334, 0.4788], ["Si", 0.6663, 0.6672, 0.4786], ["Si", 0.8334, 0.0007, 0.4785], ["Si", 0.6668, 0.1671, 0.4788], ["Si", 0.8324, 0.5, 0.4789], ["Si", 0.0008, 0.8337, 0.4787], ["Si", 0.0005, 0.3349, 0.4784], ["C", 0.1667, 0.5, 0.4663], ["C", 0.3333, 0.8333, 0.4663], ["C", 0.1667, 1.0, 0.4663], ["C", 0.3333, 0.3333, 0.4663], ["C", 0.5, 0.6667, 0.4663], ["C", 0.5, 0.1667, 0.4663], ["C", 0.6667, 0.5, 0.4663], ["C", 0.8333, 0.8333, 0.4663], ["C", 0.6667, 1.0, 0.4663], ["C", 0.8333, 0.3333, 0.4663], ["C", 0.0, 0.6667, 0.4663], ["C", 0.0, 0.1667, 0.4663], ["Si", 0.1667, 0.5, 0.4299], ["Si", 0.3333, 0.8333, 0.4299], ["Si", 0.1667, 1.0, 0.4299], ["Si", 0.3333, 0.3333, 0.4299], ["Si", 0.5, 0.6667, 0.4299], ["Si", 0.5, 0.1667, 0.4299], ["Si", 0.6667, 0.5, 0.4299], ["Si", 0.8333, 0.8333, 0.4299], ["Si", 0.6667, 1.0, 0.4299], ["Si", 0.8333, 0.3333, 0.4299], ["Si", 0.0, 0.6667, 0.4299], ["Si", 0.0, 0.1667, 0.4299], ["C", 0.1667, 0.6667, 0.4178], ["C", 0.3333, 0.0, 0.4178], ["C", 0.1667, 0.1667, 0.4178], ["C", 0.3333, 0.5, 0.4178], ["C", 0.5, 0.8333, 0.4178], ["C", 0.5, 0.3333, 0.4178], ["C", 0.6667, 0.6667, 0.4178], ["C", 0.8333, 0.0, 0.4178], ["C", 0.6667, 0.1667, 0.4178], ["C", 0.8333, 0.5, 0.4178], ["C", 0.0, 0.8333, 0.4178], ["C", 0.0, 0.3333, 0.4178], ["Si", 0.1667, 0.6667, 0.3815], ["Si", 0.3333, 0.0, 0.3815], ["Si", 0.1667, 0.1667, 0.3815], ["Si", 0.3333, 0.5, 0.3815], ["Si", 0.5, 0.8333, 0.3815], ["Si", 0.5, 0.3333, 0.3815], ["Si", 0.6667, 0.6667, 0.3815], ["Si", 0.8333, 0.0, 0.3815], ["Si", 0.6667, 0.1667, 0.3815], ["Si", 0.8333, 0.5, 0.3815], ["Si", 0.0, 0.8333, 0.3815], ["Si", 0.0, 0.3333, 0.3815], ["C", 1.0, 0.5, 0.3695], ["C", 0.1667, 0.8333, 0.3695], ["C", 0.0, 0.0, 0.3695], ["C", 0.1667, 0.3333, 0.3695], ["C", 0.3333, 0.6667, 0.3695], ["C", 0.3333, 0.1667, 0.3695], ["C", 0.5, 0.5, 0.3695], ["C", 0.6667, 0.8333, 0.3695], ["C", 0.5, 1.0, 0.3695], ["C", 0.6667, 0.3333, 0.3695], ["C", 0.8333, 0.6667, 0.3695], ["C", 0.8333, 0.1667, 0.3695], ["Si", 1.0, 0.5, 0.3331], ["Si", 0.1667, 0.8333, 0.3331], ["Si", 0.0, 0.0, 0.3331], ["Si", 0.1667, 0.3333, 0.3331], ["Si", 0.3333, 0.6667, 0.3331], ["Si", 0.3333, 0.1667, 0.3331], ["Si", 0.5, 0.5, 0.3331], ["Si", 0.6667, 0.8333, 0.3331], ["Si", 0.5, 1.0, 0.3331], ["Si", 0.6667, 0.3333, 0.3331], ["Si", 0.8333, 0.6667, 0.3331], ["Si", 0.8333, 0.1667, 0.3331], ["C", 0.1667, 0.6667, 0.321], ["C", 0.3333, 0.0, 0.321], ["C", 0.1667, 0.1667, 0.321], ["C", 0.3333, 0.5, 0.321], ["C", 0.5, 0.8333, 0.321], ["C", 0.5, 0.3333, 0.321], ["C", 0.6667, 0.6667, 0.321], ["C", 0.8333, 0.0, 0.321], ["C", 0.6667, 0.1667, 0.321], ["C", 0.8333, 0.5, 0.321], ["C", 0.0, 0.8333, 0.321], ["C", 0.0, 0.3333, 0.321], ["H", 0.1667, 0.6667, 0.3005], ["H", 0.3333, 0.0, 0.3005], ["H", 0.1667, 0.1667, 0.3005], ["H", 0.3333, 0.5, 0.3005], ["H", 0.5, 0.8333, 0.3005], ["H", 0.5, 0.3333, 0.3005], ["H", 0.6667, 0.6667, 0.3005], ["H", 0.8333, 0.0, 0.3005], ["H", 0.6667, 0.1667, 0.3005], ["H", 0.8333, 0.5, 0.3005], ["H", 0.0, 0.8333, 0.3005], ["H", 0.0, 0.3333, 0.3005], ["Si", 0.0008, 0.5022, 0.9985], ["Si", 0.1677, 0.8356, 0.0007], ["Si", 0.9964, 0.9966, 0.9994], ["Si", 0.1669, 0.3313, 0.0001], ["Si", 0.3332, 0.6666, 0.9992], ["Si", 0.3361, 0.1664, 0.0004], ["Si", 0.4998, 0.4988, 0.9992], ["Si", 0.6665, 0.8369, 0.9987], ["Si", 0.5038, 0.0046, 0.9996], ["Si", 0.6666, 0.3352, 0.0005], ["Si", 0.8319, 0.6654, 0.9996], ["Si", 0.8344, 0.1724, 0.9994], ["C", 0.1671, 0.6672, 0.0117], ["C", 0.3354, 0.0009, 0.0124], ["C", 0.1662, 0.1636, 0.0118], ["C", 0.3343, 0.5008, 0.0114], ["C", 0.4996, 0.8343, 0.0114], ["C", 0.4999, 0.3345, 0.0124], ["C", 0.6653, 0.668, 0.0112], ["C", 0.8327, 0.0026, 0.0115], ["C", 0.6676, 0.1691, 0.0122], ["C", 0.8346, 0.5007, 0.0119], ["C", 0.9991, 0.8325, 0.012], ["C", 0.0018, 0.3364, 0.0117], ["Si", 0.1666, 0.6663, 0.0481], ["Si", 0.3339, 0.0002, 0.0485], ["Si", 0.1663, 0.1658, 0.0481], ["Si", 0.3338, 0.5005, 0.048], ["Si", 0.4999, 0.8334, 0.0479], ["Si", 0.5, 0.3338, 0.0485], ["Si", 0.6662, 0.6669, 0.0479], ["Si", 0.8331, 0.0005, 0.0479], ["Si", 0.6668, 0.1669, 0.0483], ["Si", 0.8339, 0.5001, 0.0481], ["Si", 0.9997, 0.8331, 0.0483], ["Si", 0.0001, 0.334, 0.048], ["C", 0.1667, 0.5, 0.0604], ["C", 0.3333, 0.8333, 0.0604], ["C", 0.1667, 1.0, 0.0604], ["C", 0.3333, 0.3333, 0.0604], ["C", 0.5, 0.6667, 0.0604], ["C", 0.5, 0.1667, 0.0604], ["C", 0.6667, 0.5, 0.0604], ["C", 0.8333, 0.8333, 0.0604], ["C", 0.6667, 1.0, 0.0604], ["C", 0.8333, 0.3333, 0.0604], ["C", 0.0, 0.6667, 0.0604], ["C", 0.0, 0.1667, 0.0604], ["Si", 0.1667, 0.5, 0.0968], ["Si", 0.3333, 0.8333, 0.0968], ["Si", 0.1667, 1.0, 0.0968], ["Si", 0.3333, 0.3333, 0.0968], ["Si", 0.5, 0.6667, 0.0968], ["Si", 0.5, 0.1667, 0.0968], ["Si", 0.6667, 0.5, 0.0968], ["Si", 0.8333, 0.8333, 0.0968], ["Si", 0.6667, 1.0, 0.0968], ["Si", 0.8333, 0.3333, 0.0968], ["Si", 0.0, 0.6667, 0.0968], ["Si", 0.0, 0.1667, 0.0968], ["C", 0.1667, 0.6667, 0.1089], ["C", 0.3333, 0.0, 0.1089], ["C", 0.1667, 0.1667, 0.1089], ["C", 0.3333, 0.5, 0.1089], ["C", 0.5, 0.8333, 0.1089], ["C", 0.5, 0.3333, 0.1089], ["C", 0.6667, 0.6667, 0.1089], ["C", 0.8333, 0.0, 0.1089], ["C", 0.6667, 0.1667, 0.1089], ["C", 0.8333, 0.5, 0.1089], ["C", 0.0, 0.8333, 0.1089], ["C", 0.0, 0.3333, 0.1089], ["Si", 0.1667, 0.6667, 0.1452], ["Si", 0.3333, 0.0, 0.1452], ["Si", 0.1667, 0.1667, 0.1452], ["Si", 0.3333, 0.5, 0.1452], ["Si", 0.5, 0.8333, 0.1452], ["Si", 0.5, 0.3333, 0.1452], ["Si", 0.6667, 0.6667, 0.1452], ["Si", 0.8333, 0.0, 0.1452], ["Si", 0.6667, 0.1667, 0.1452], ["Si", 0.8333, 0.5, 0.1452], ["Si", 0.0, 0.8333, 0.1452], ["Si", 0.0, 0.3333, 0.1452], ["C", 1.0, 0.5, 0.1572], ["C", 0.1667, 0.8333, 0.1572], ["C", 0.0, 0.0, 0.1572], ["C", 0.1667, 0.3333, 0.1572], ["C", 0.3333, 0.6667, 0.1572], ["C", 0.3333, 0.1667, 0.1572], ["C", 0.5, 0.5, 0.1572], ["C", 0.6667, 0.8333, 0.1572], ["C", 0.5, 1.0, 0.1572], ["C", 0.6667, 0.3333, 0.1572], ["C", 0.8333, 0.6667, 0.1572], ["C", 0.8333, 0.1667, 0.1572], ["Si", 1.0, 0.5, 0.1936], ["Si", 0.1667, 0.8333, 0.1936], ["Si", 0.0, 0.0, 0.1936], ["Si", 0.1667, 0.3333, 0.1936], ["Si", 0.3333, 0.6667, 0.1936], ["Si", 0.3333, 0.1667, 0.1936], ["Si", 0.5, 0.5, 0.1936], ["Si", 0.6667, 0.8333, 0.1936], ["Si", 0.5, 1.0, 0.1936], ["Si", 0.6667, 0.3333, 0.1936], ["Si", 0.8333, 0.6667, 0.1936], ["Si", 0.8333, 0.1667, 0.1936], ["C", 0.1667, 0.6667, 0.2057], ["C", 0.3333, 0.0, 0.2057], ["C", 0.1667, 0.1667, 0.2057], ["C", 0.3333, 0.5, 0.2057], ["C", 0.5, 0.8333, 0.2057], ["C", 0.5, 0.3333, 0.2057], ["C", 0.6667, 0.6667, 0.2057], ["C", 0.8333, 0.0, 0.2057], ["C", 0.6667, 0.1667, 0.2057], ["C", 0.8333, 0.5, 0.2057], ["C", 0.0, 0.8333, 0.2057], ["C", 0.0, 0.3333, 0.2057], ["H", 0.1667, 0.6667, 0.2263], ["H", 0.3333, 0.0, 0.2263], ["H", 0.1667, 0.1667, 0.2263], ["H", 0.3333, 0.5, 0.2263], ["H", 0.5, 0.8333, 0.2263], ["H", 0.5, 0.3333, 0.2263], ["H", 0.6667, 0.6667, 0.2263], ["H", 0.8333, 0.0, 0.2263], ["H", 0.6667, 0.1667, 0.2263], ["H", 0.8333, 0.5, 0.2263], ["H", 0.0, 0.8333, 0.2263], ["H", 0.0, 0.3333, 0.2263], ["O", 0.1704, 0.3257, 0.9691], ["O", 0.0751, 0.5327, 0.6663], ["Ca", 0.1617, 0.4695, 0.9419], ["Ca", 0.1431, 0.1737, 0.5823], ["O", 0.2363, 0.2626, 0.7143], ["O", 0.846, 0.4395, 0.6118], ["Ca", 0.5823, 0.9036, 0.6347], ["Sc", 0.2917, 0.9635, 0.6378], ["Ca", 0.5218, 0.6995, 0.6922], ["Ca", 0.6808, 0.0459, 0.5809], ["Ca", 0.8354, 0.8861, 0.7449], ["O", 0.8256, 0.9982, 0.6068], ["Ca", 0.6329, 0.6157, 0.6402], ["O", 0.4029, 0.885, 0.6613], ["O", 0.4152, 0.2181, 0.8486], ["O", 0.6684, 0.8443, 0.9672], ["O", 0.6597, 0.3366, 0.9691], ["O", 0.2774, 0.9868, 0.7112], ["O", 0.1758, 0.8407, 0.9691], ["Sc", 0.1904, 0.2943, 0.8934], ["O", 0.7038, 0.7195, 0.7159], ["Ca", 0.1661, 0.1516, 0.9457], ["O", 0.3119, 0.1721, 0.5576], ["O", 0.4, 0.5078, 0.6591], ["Ca", 0.4111, 0.1697, 0.8906], ["Ca", 0.2622, 0.5894, 0.6365], ["Ca", 0.7447, 0.727, 0.8236], ["O", 0.9872, 0.9876, 0.968], ["Sc", 0.1908, 0.1206, 0.8441], ["O", 0.002, 0.507, 0.9667], ["O", 0.5216, 0.3864, 0.6181], ["O", 0.5048, 0.508, 0.5597], ["O", 0.5019, 0.489, 0.9672], ["Ca", 0.6637, 0.3233, 0.6433], ["Ca", 0.2041, 0.7526, 0.6896], ["Ca", 0.6951, 0.4946, 0.5862], ["O", 0.3939, 0.1671, 0.6599], ["O", 0.3328, 0.6713, 0.5583], ["O", 0.1007, 0.8698, 0.6582], ["Ca", 0.774, 0.5214, 0.89], ["Sc", 0.3607, 0.5309, 0.5811], ["Ca", 0.8801, 0.4592, 0.6919], ["O", 0.3441, 0.2963, 0.917], ["O", 0.6668, 0.8501, 0.5583], ["O", 0.1003, 0.8066, 0.7887], ["O", 0.0739, 0.0071, 0.7557], ["Sc", 0.0422, 0.951, 0.7931], ["O", 0.8277, 0.6814, 0.5583], ["Sc", 0.1766, 0.0875, 0.693], ["Sc", 0.4022, 0.3625, 0.8262], ["O", 0.8593, 0.1919, 0.558], ["O", 0.9655, 0.5286, 0.9104], ["Ca", 0.4882, 0.0791, 0.6888], ["O", 0.2458, 0.5135, 0.8963], ["O", 0.2241, 0.3945, 0.6093], ["O", 0.851, 0.6519, 0.8535], ["O", 0.178, 0.3647, 0.5584], ["Sc", 0.5001, 0.3247, 0.9465], ["Sc", 0.8585, 0.7522, 0.6923], ["O", 0.4859, 0.9953, 0.5582], ["Ca", 0.9823, 0.3677, 0.587], ["O", 0.2276, 0.0967, 0.6158], ["O", 0.8323, 0.1851, 0.9681], ["O", 0.9608, 0.9702, 0.7016], ["Sc", 0.35, 0.8271, 0.5847], ["Ca", 0.8417, 0.0306, 0.9443], ["Ca", 0.9745, 0.6359, 0.6391], ["O", 0.0008, 0.521, 0.5583], ["O", 0.6485, 0.3167, 0.5594], ["O", 0.0249, 0.9294, 0.8341], ["Ca", 0.4535, 0.1756, 0.5865], ["Ca", 0.1312, 0.8371, 0.7438], ["Sc", 0.3409, 0.8461, 0.9508], ["O", 0.8282, 0.6612, 0.9685], ["O", 0.9785, 0.6844, 0.7117], ["O", 0.4819, 0.0114, 0.6099], ["Ca", 0.3289, 0.5747, 0.8535], ["O", 0.9867, 0.9861, 0.5587], ["O", 0.8327, 0.733, 0.9119], ["O", 0.1946, 0.8415, 0.5588], ["O", 0.1937, 0.6807, 0.8558], ["O", 0.7752, 0.5581, 0.666], ["O", 0.8464, 0.7342, 0.6103], ["O", 0.3115, 0.6404, 0.7074], ["O", 0.193, 0.7577, 0.6128], ["Ca", 0.9814, 0.9634, 0.6355], ["O", 0.3478, 0.1693, 0.9687], ["O", 0.2371, 0.3333, 0.8517], ["O", 0.6173, 0.3213, 0.9151], ["O", 0.505, 0.5737, 0.8279], ["O", 0.0306, 0.2154, 0.9185], ["Ca", 0.0132, 0.6992, 0.5827], ["O", 0.3277, 0.6687, 0.9671], ["Ca", 0.2442, 0.2249, 0.7551], ["Ca", 0.6695, 0.6756, 0.9445], ["Ca", 0.056, 0.7194, 0.8291], ["Sc", 0.1567, 0.6398, 0.8927], ["O", 0.2467, 0.8112, 0.9164], ["Ca", 0.9576, 0.8605, 0.8781], ["Sc", 0.8182, 0.8502, 0.5811], ["O", 0.1607, 0.0838, 0.8818], ["O", 0.7249, 0.8477, 0.6614], ["Sc", 0.318, 0.2905, 0.6388], ["O", 0.1126, 0.1846, 0.6617], ["O", 0.734, 0.2125, 0.678], ["O", 0.503, 0.0063, 0.9681], ["Ca", 0.8693, 0.0857, 0.6778], ["Ca", 0.9978, 0.7086, 0.9405], ["O", 0.8289, 0.8433, 0.7874], ["Ca", 0.2115, 0.4226, 0.6893], ["Ca", 0.8131, 0.3403, 0.9408], ["O", 0.4443, 0.7131, 0.6061], ["O", 0.246, 0.2027, 0.8032]]}, "structure_after_r2scan": {"lattice_angstrom": [[9.228, 5.328, 0.0], [-9.228, 5.328, 0.0], [0.0, 0.0, 52.027]], "sites_fractional": [["Si", 0.9993, 0.5038, 0.5268], ["Si", 0.1744, 0.8363, 0.5274], ["Si", 0.9966, 0.9958, 0.527], ["Si", 0.1671, 0.3384, 0.5268], ["Si", 0.3319, 0.6656, 0.526], ["Si", 0.3299, 0.1684, 0.5266], ["Si", 0.503, 0.5002, 0.5273], ["Si", 0.6647, 0.8349, 0.5265], ["Si", 0.4978, 0.9991, 0.5267], ["Si", 0.6626, 0.3271, 0.5278], ["Si", 0.8319, 0.6669, 0.5264], ["Si", 0.8388, 0.171, 0.5267], ["C", 0.1673, 0.6678, 0.5145], ["C", 0.3345, 0.0035, 0.5146], ["C", 0.1619, 0.1669, 0.5153], ["C", 0.3362, 0.5009, 0.5149], ["C", 0.4981, 0.833, 0.5147], ["C", 0.4996, 0.3333, 0.515], ["C", 0.6664, 0.6684, 0.5149], ["C", 0.8332, 0.0004, 0.5148], ["C", 0.6674, 0.1646, 0.5152], ["C", 0.8294, 0.4982, 0.5153], ["C", 0.0029, 0.8325, 0.5154], ["C", 0.0019, 0.3382, 0.5146], ["Si", 0.1666, 0.6668, 0.4783], ["Si", 0.3335, 0.0005, 0.4784], ["Si", 0.1652, 0.1666, 0.4786], ["Si", 0.334, 0.5, 0.4784], ["Si", 0.4997, 0.8333, 0.4783], ["Si", 0.5001, 0.3335, 0.4786], ["Si", 0.6663, 0.6667, 0.4784], ["Si", 0.8333, 0.0001, 0.4784], ["Si", 0.6666, 0.1662, 0.4786], ["Si", 0.8322, 0.4993, 0.4787], ["Si", 0.0009, 0.8331, 0.4787], ["Si", 0.0004, 0.3343, 0.4784], ["C", 0.1667, 0.5, 0.4663], ["C", 0.3333, 0.8333, 0.4663], ["C", 0.1667, 1.0, 0.4663], ["C", 0.3333, 0.3333, 0.4663], ["C", 0.5, 0.6667, 0.4663], ["C", 0.5, 0.1667, 0.4663], ["C", 0.6667, 0.5, 0.4663], ["C", 0.8333, 0.8333, 0.4663], ["C", 0.6667, 1.0, 0.4663], ["C", 0.8333, 0.3333, 0.4663], ["C", 0.0, 0.6667, 0.4663], ["C", 0.0, 0.1667, 0.4663], ["Si", 0.1667, 0.5, 0.4299], ["Si", 0.3333, 0.8333, 0.4299], ["Si", 0.1667, 1.0, 0.4299], ["Si", 0.3333, 0.3333, 0.4299], ["Si", 0.5, 0.6667, 0.4299], ["Si", 0.5, 0.1667, 0.4299], ["Si", 0.6667, 0.5, 0.4299], ["Si", 0.8333, 0.8333, 0.4299], ["Si", 0.6667, 1.0, 0.4299], ["Si", 0.8333, 0.3333, 0.4299], ["Si", 0.0, 0.6667, 0.4299], ["Si", 0.0, 0.1667, 0.4299], ["C", 0.1667, 0.6667, 0.4178], ["C", 0.3333, 0.0, 0.4178], ["C", 0.1667, 0.1667, 0.4178], ["C", 0.3333, 0.5, 0.4178], ["C", 0.5, 0.8333, 0.4178], ["C", 0.5, 0.3333, 0.4178], ["C", 0.6667, 0.6667, 0.4178], ["C", 0.8333, 0.0, 0.4178], ["C", 0.6667, 0.1667, 0.4178], ["C", 0.8333, 0.5, 0.4178], ["C", 0.0, 0.8333, 0.4178], ["C", 0.0, 0.3333, 0.4178], ["Si", 0.1667, 0.6667, 0.3815], ["Si", 0.3333, 0.0, 0.3815], ["Si", 0.1667, 0.1667, 0.3815], ["Si", 0.3333, 0.5, 0.3815], ["Si", 0.5, 0.8333, 0.3815], ["Si", 0.5, 0.3333, 0.3815], ["Si", 0.6667, 0.6667, 0.3815], ["Si", 0.8333, 0.0, 0.3815], ["Si", 0.6667, 0.1667, 0.3815], ["Si", 0.8333, 0.5, 0.3815], ["Si", 0.0, 0.8333, 0.3815], ["Si", 0.0, 0.3333, 0.3815], ["C", 1.0, 0.5, 0.3695], ["C", 0.1667, 0.8333, 0.3695], ["C", 0.0, 0.0, 0.3695], ["C", 0.1667, 0.3333, 0.3695], ["C", 0.3333, 0.6667, 0.3695], ["C", 0.3333, 0.1667, 0.3695], ["C", 0.5, 0.5, 0.3695], ["C", 0.6667, 0.8333, 0.3695], ["C", 0.5, 1.0, 0.3695], ["C", 0.6667, 0.3333, 0.3695], ["C", 0.8333, 0.6667, 0.3695], ["C", 0.8333, 0.1667, 0.3695], ["Si", 1.0, 0.5, 0.3331], ["Si", 0.1667, 0.8333, 0.3331], ["Si", 0.0, 0.0, 0.3331], ["Si", 0.1667, 0.3333, 0.3331], ["Si", 0.3333, 0.6667, 0.3331], ["Si", 0.3333, 0.1667, 0.3331], ["Si", 0.5, 0.5, 0.3331], ["Si", 0.6667, 0.8333, 0.3331], ["Si", 0.5, 1.0, 0.3331], ["Si", 0.6667, 0.3333, 0.3331], ["Si", 0.8333, 0.6667, 0.3331], ["Si", 0.8333, 0.1667, 0.3331], ["C", 0.1667, 0.6667, 0.321], ["C", 0.3333, 0.0, 0.321], ["C", 0.1667, 0.1667, 0.321], ["C", 0.3333, 0.5, 0.321], ["C", 0.5, 0.8333, 0.321], ["C", 0.5, 0.3333, 0.321], ["C", 0.6667, 0.6667, 0.321], ["C", 0.8333, 0.0, 0.321], ["C", 0.6667, 0.1667, 0.321], ["C", 0.8333, 0.5, 0.321], ["C", 0.0, 0.8333, 0.321], ["C", 0.0, 0.3333, 0.321], ["H", 0.1667, 0.6667, 0.3005], ["H", 0.3333, 0.0, 0.3005], ["H", 0.1667, 0.1667, 0.3005], ["H", 0.3333, 0.5, 0.3005], ["H", 0.5, 0.8333, 0.3005], ["H", 0.5, 0.3333, 0.3005], ["H", 0.6667, 0.6667, 0.3005], ["H", 0.8333, 0.0, 0.3005], ["H", 0.6667, 0.1667, 0.3005], ["H", 0.8333, 0.5, 0.3005], ["H", 0.0, 0.8333, 0.3005], ["H", 0.0, 0.3333, 0.3005], ["Si", 0.0002, 0.5, 0.9988], ["Si", 0.1672, 0.8338, 0.0007], ["Si", 0.9951, 0.9942, 0.9998], ["Si", 0.1662, 0.3296, 0.0003], ["Si", 0.3324, 0.6646, 0.9996], ["Si", 0.3354, 0.1643, 0.0008], ["Si", 0.499, 0.4965, 0.9993], ["Si", 0.6651, 0.8342, 0.9988], ["Si", 0.5031, 0.0026, 0.9997], ["Si", 0.6665, 0.3336, 0.0008], ["Si", 0.8324, 0.6638, 0.9999], ["Si", 0.8338, 0.1699, 0.9998], ["C", 0.1665, 0.6657, 0.0117], ["C", 0.3348, 0.999, 0.0124], ["C", 0.1656, 0.1621, 0.0117], ["C", 0.3338, 0.4989, 0.0114], ["C", 0.499, 0.8326, 0.0114], ["C", 0.4995, 0.3328, 0.0125], ["C", 0.6651, 0.6661, 0.0111], ["C", 0.8316, 0.0003, 0.0116], ["C", 0.6671, 0.1674, 0.0122], ["C", 0.8343, 0.499, 0.012], ["C", 0.9991, 0.831, 0.012], ["C", 0.0014, 0.3345, 0.0118], ["Si", 0.1664, 0.6661, 0.0481], ["Si", 0.3337, 0.9997, 0.0485], ["Si", 0.1662, 0.1654, 0.0482], ["Si", 0.3337, 0.5001, 0.0481], ["Si", 0.4998, 0.8331, 0.048], ["Si", 0.4999, 0.3335, 0.0485], ["Si", 0.666, 0.6665, 0.0479], ["Si", 0.8328, 0.0, 0.048], ["Si", 0.6666, 0.1666, 0.0484], ["Si", 0.8338, 0.4998, 0.0482], ["Si", 0.9998, 0.8328, 0.0483], ["Si", 0.0001, 0.3338, 0.0481], ["C", 0.1667, 0.5, 0.0604], ["C", 0.3333, 0.8333, 0.0604], ["C", 0.1667, 1.0, 0.0604], ["C", 0.3333, 0.3333, 0.0604], ["C", 0.5, 0.6667, 0.0604], ["C", 0.5, 0.1667, 0.0604], ["C", 0.6667, 0.5, 0.0604], ["C", 0.8333, 0.8333, 0.0604], ["C", 0.6667, 1.0, 0.0604], ["C", 0.8333, 0.3333, 0.0604], ["C", 0.0, 0.6667, 0.0604], ["C", 0.0, 0.1667, 0.0604], ["Si", 0.1667, 0.5, 0.0968], ["Si", 0.3333, 0.8333, 0.0968], ["Si", 0.1667, 1.0, 0.0968], ["Si", 0.3333, 0.3333, 0.0968], ["Si", 0.5, 0.6667, 0.0968], ["Si", 0.5, 0.1667, 0.0968], ["Si", 0.6667, 0.5, 0.0968], ["Si", 0.8333, 0.8333, 0.0968], ["Si", 0.6667, 1.0, 0.0968], ["Si", 0.8333, 0.3333, 0.0968], ["Si", 0.0, 0.6667, 0.0968], ["Si", 0.0, 0.1667, 0.0968], ["C", 0.1667, 0.6667, 0.1089], ["C", 0.3333, 0.0, 0.1089], ["C", 0.1667, 0.1667, 0.1089], ["C", 0.3333, 0.5, 0.1089], ["C", 0.5, 0.8333, 0.1089], ["C", 0.5, 0.3333, 0.1089], ["C", 0.6667, 0.6667, 0.1089], ["C", 0.8333, 0.0, 0.1089], ["C", 0.6667, 0.1667, 0.1089], ["C", 0.8333, 0.5, 0.1089], ["C", 0.0, 0.8333, 0.1089], ["C", 0.0, 0.3333, 0.1089], ["Si", 0.1667, 0.6667, 0.1452], ["Si", 0.3333, 0.0, 0.1452], ["Si", 0.1667, 0.1667, 0.1452], ["Si", 0.3333, 0.5, 0.1452], ["Si", 0.5, 0.8333, 0.1452], ["Si", 0.5, 0.3333, 0.1452], ["Si", 0.6667, 0.6667, 0.1452], ["Si", 0.8333, 0.0, 0.1452], ["Si", 0.6667, 0.1667, 0.1452], ["Si", 0.8333, 0.5, 0.1452], ["Si", 0.0, 0.8333, 0.1452], ["Si", 0.0, 0.3333, 0.1452], ["C", 1.0, 0.5, 0.1572], ["C", 0.1667, 0.8333, 0.1572], ["C", 0.0, 0.0, 0.1572], ["C", 0.1667, 0.3333, 0.1572], ["C", 0.3333, 0.6667, 0.1572], ["C", 0.3333, 0.1667, 0.1572], ["C", 0.5, 0.5, 0.1572], ["C", 0.6667, 0.8333, 0.1572], ["C", 0.5, 1.0, 0.1572], ["C", 0.6667, 0.3333, 0.1572], ["C", 0.8333, 0.6667, 0.1572], ["C", 0.8333, 0.1667, 0.1572], ["Si", 1.0, 0.5, 0.1936], ["Si", 0.1667, 0.8333, 0.1936], ["Si", 0.0, 0.0, 0.1936], ["Si", 0.1667, 0.3333, 0.1936], ["Si", 0.3333, 0.6667, 0.1936], ["Si", 0.3333, 0.1667, 0.1936], ["Si", 0.5, 0.5, 0.1936], ["Si", 0.6667, 0.8333, 0.1936], ["Si", 0.5, 1.0, 0.1936], ["Si", 0.6667, 0.3333, 0.1936], ["Si", 0.8333, 0.6667, 0.1936], ["Si", 0.8333, 0.1667, 0.1936], ["C", 0.1667, 0.6667, 0.2057], ["C", 0.3333, 0.0, 0.2057], ["C", 0.1667, 0.1667, 0.2057], ["C", 0.3333, 0.5, 0.2057], ["C", 0.5, 0.8333, 0.2057], ["C", 0.5, 0.3333, 0.2057], ["C", 0.6667, 0.6667, 0.2057], ["C", 0.8333, 0.0, 0.2057], ["C", 0.6667, 0.1667, 0.2057], ["C", 0.8333, 0.5, 0.2057], ["C", 0.0, 0.8333, 0.2057], ["C", 0.0, 0.3333, 0.2057], ["H", 0.1667, 0.6667, 0.2263], ["H", 0.3333, 0.0, 0.2263], ["H", 0.1667, 0.1667, 0.2263], ["H", 0.3333, 0.5, 0.2263], ["H", 0.5, 0.8333, 0.2263], ["H", 0.5, 0.3333, 0.2263], ["H", 0.6667, 0.6667, 0.2263], ["H", 0.8333, 0.0, 0.2263], ["H", 0.6667, 0.1667, 0.2263], ["H", 0.8333, 0.5, 0.2263], ["H", 0.0, 0.8333, 0.2263], ["H", 0.0, 0.3333, 0.2263], ["O", 0.1689, 0.3224, 0.9692], ["O", 0.0806, 0.5125, 0.6656], ["Ca", 0.1639, 0.4671, 0.9427], ["Ca", 0.1481, 0.1635, 0.5817], ["O", 0.2433, 0.2296, 0.7099], ["O", 0.8468, 0.4187, 0.6119], ["Ca", 0.5816, 0.8783, 0.6344], ["Sc", 0.2948, 0.9424, 0.6369], ["Ca", 0.5296, 0.6607, 0.6932], ["Ca", 0.6824, 0.0356, 0.5814], ["Ca", 0.8502, 0.863, 0.7455], ["O", 0.8147, 0.9742, 0.6081], ["Ca", 0.6397, 0.5921, 0.6403], ["O", 0.4012, 0.8654, 0.6612], ["O", 0.415, 0.1964, 0.8507], ["O", 0.6648, 0.8384, 0.9672], ["O", 0.6609, 0.3352, 0.9693], ["O", 0.2928, 0.9792, 0.715], ["O", 0.1765, 0.8374, 0.9688], ["Sc", 0.1863, 0.275, 0.894], ["O", 0.7157, 0.6895, 0.717], ["Ca", 0.1634, 0.1458, 0.947], ["O", 0.3164, 0.1697, 0.5575], ["O", 0.4026, 0.4797, 0.6587], ["Ca", 0.4081, 0.1497, 0.893], ["Ca", 0.2671, 0.5645, 0.636], ["Ca", 0.7457, 0.7012, 0.8228], ["O", 0.9834, 0.9829, 0.9684], ["Sc", 0.191, 0.0938, 0.8457], ["O", 0.0016, 0.5033, 0.9668], ["O", 0.5263, 0.3611, 0.6185], ["O", 0.5086, 0.5028, 0.5596], ["O", 0.5001, 0.4842, 0.9671], ["Ca", 0.6701, 0.2961, 0.6413], ["Ca", 0.2115, 0.7249, 0.6894], ["Ca", 0.6971, 0.4817, 0.5856], ["O", 0.381, 0.1359, 0.6606], ["O", 0.3312, 0.6618, 0.558], ["O", 0.1017, 0.852, 0.6594], ["Ca", 0.7709, 0.4998, 0.8905], ["Sc", 0.36, 0.5181, 0.5798], ["Ca", 0.885, 0.4333, 0.6907], ["O", 0.3403, 0.2806, 0.9173], ["O", 0.6655, 0.8421, 0.5584], ["O", 0.101, 0.7757, 0.7891], ["O", 0.0837, 0.969, 0.7551], ["Sc", 0.0592, 0.9359, 0.7936], ["O", 0.8271, 0.6734, 0.5582], ["Sc", 0.1773, 0.0558, 0.6877], ["Sc", 0.3993, 0.3314, 0.8265], ["O", 0.8562, 0.1823, 0.558], ["O", 0.9698, 0.5183, 0.9103], ["Ca", 0.4898, 0.057, 0.6882], ["O", 0.2478, 0.4972, 0.8957], ["O", 0.2369, 0.3755, 0.6094], ["O", 0.8483, 0.6273, 0.8533], ["O", 0.1755, 0.356, 0.5586], ["Sc", 0.4991, 0.3177, 0.9473], ["Sc", 0.8687, 0.7268, 0.6925], ["O", 0.4884, 0.988, 0.5585], ["Ca", 0.984, 0.359, 0.5851], ["O", 0.2278, 0.0746, 0.615], ["O", 0.8327, 0.1807, 0.9685], ["O", 0.9643, 0.9446, 0.7004], ["Sc", 0.3502, 0.8151, 0.5838], ["Ca", 0.8372, 0.0238, 0.945], ["Ca", 0.9793, 0.6162, 0.6384], ["O", 0.999, 0.5158, 0.5581], ["O", 0.648, 0.3081, 0.5591], ["O", 0.0299, 0.9012, 0.8347], ["Ca", 0.4543, 0.1581, 0.5852], ["Ca", 0.1314, 0.7933, 0.7456], ["Sc", 0.3426, 0.8422, 0.9511], ["O", 0.8305, 0.659, 0.9687], ["O", 0.989, 0.6563, 0.7116], ["O", 0.4837, 0.9973, 0.6108], ["Ca", 0.3272, 0.549, 0.8532], ["O", 0.9831, 0.9786, 0.559], ["O", 0.8248, 0.71, 0.9115], ["O", 0.1979, 0.8377, 0.5589], ["O", 0.1943, 0.6568, 0.8555], ["O", 0.7827, 0.5364, 0.666], ["O", 0.8474, 0.7171, 0.6103], ["O", 0.318, 0.6118, 0.706], ["O", 0.1928, 0.7431, 0.6126], ["Ca", 0.9836, 0.9418, 0.6335], ["O", 0.3468, 0.1652, 0.969], ["O", 0.2334, 0.3076, 0.851], ["O", 0.6149, 0.3052, 0.9155], ["O", 0.5068, 0.5441, 0.8283], ["O", 0.026, 0.2014, 0.9183], ["Ca", 0.0159, 0.6946, 0.5818], ["O", 0.326, 0.6654, 0.9673], ["Ca", 0.2849, 0.1482, 0.7437], ["Ca", 0.6708, 0.6697, 0.9453], ["Ca", 0.0537, 0.6925, 0.8296], ["Sc", 0.1609, 0.6252, 0.8927], ["O", 0.2543, 0.7994, 0.9157], ["Ca", 0.9558, 0.8365, 0.8787], ["Sc", 0.8141, 0.836, 0.5803], ["O", 0.1541, 0.0607, 0.8831], ["O", 0.7167, 0.8151, 0.6622], ["Sc", 0.3212, 0.2706, 0.6373], ["O", 0.1078, 0.1562, 0.66], ["O", 0.736, 0.1872, 0.6783], ["O", 0.5024, 0.0034, 0.968], ["Ca", 0.8664, 0.0527, 0.677], ["Ca", 0.997, 0.695, 0.9415], ["O", 0.8429, 0.8376, 0.7882], ["Ca", 0.2142, 0.3922, 0.6882], ["Ca", 0.8125, 0.332, 0.9419], ["O", 0.4412, 0.6956, 0.6057], ["O", 0.2447, 0.1565, 0.8055]]}, "definitions": "The barrier for holes is the channel's valence edge less the insulator's, and that for electrons is the insulator's conduction edge less the channel's. By our own rule, the glass's valence edge passes over one filled level for every 20 anions, which in oxides usually puts it 0.2 to 0.7 eV under the highest, and with nitrogen can put it further. Its conduction edge passes over up to as many empty levels that are spread over fewer than ten atoms.", "run_times": ["r²SCAN and HSE06 on the channel's crystal (8 atoms): 8 s on 16 vCPUs (Intel Xeon).", "melt, quench and vibrations of the glass with PET-MAD, 6 runs (114 atoms): 2,068 to 5,602 s each on 4 vCPUs (AMD EPYC).", "r²SCAN relaxation of the glass in the DFT code, 6 runs (114 atoms): 132 to 602 s each on 16 vCPUs (AMD EPYC, Intel Xeon).", "levels of the glass in the DFT code, once with HSE06 and twice with dielectric-dependent PBE0, 6 runs (114 atoms): 355 to 1,069 s each on 16 vCPUs (AMD EPYC, Intel Xeon).", "melt and quench of the insulator on the channel with PET-MAD, 10 runs (281 atoms): 759 to 2,661 s each on 16 vCPUs (AMD EPYC, Intel Xeon).", "r²SCAN relaxation of the stack in the DFT code, 10 runs (377 atoms): 207 to 1,723 s each on 16 vCPUs (AMD EPYC, Intel Xeon)."]}